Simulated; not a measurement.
{"material": "amorphous SiO₂/largely crystalline HfO₂ with an oxide layer of 75% C and 25% Al", "family": "dipole layers between amorphous silica and largely crystalline hafnia", "design": {"dopant": "C", "codopant": "Al", "share": 25}, "added_cations_1e14_per_cm2": {"Al": 1.81, "C": 5.44}, "method": "Learned potentials made this structure. NEP89 quenched the two films, and PET-MAD relaxed them, and then, with every mass set to 25 u, melted the middle of the stack at 5000 K, held it at 3200 K for 4.5 ps, cooled it to 1400 K in 9 ps and then to 100 K, and relaxed it. r²SCAN at 500 eV (PAW, Γ point, dipole correction) then relaxed it for up to 12 steps, towards 0.12 eV/Å. Atoms tagged 0 stayed where the potentials put them, and those tagged 2 moved as one body. The undoped stacks' and crystalline oxides' values were calculated beforehand in the DFT code, with the same PAW files. A threshold shift is the vacuum step of a blank, which is the same stack with a layer of HfO₂, less this stack's. In trials with C alone, no chain of bonds joined the silica to the hafnia in 12 of 16 cells. The shift of such a cell is that of two separate faces with the oxide between them, and not of a bonded gate stack. About half of the carbon was free CO₂.", "check_against_measurements": "This method missed its check: for six elements, differences between mean shifts were 0.32 V off, where 0.25 was allowed and predicting no change gives 0.44. That supports a large change's direction, and not its size. The other quantities are unchecked. Measured with Al alone, in other stacks: +40 mV for each 10¹⁴/cm² (Suarez-Segovia et al., IEEE Electron Device Letters), and +0.12 V for 0.56 nm of its oxide (Zheng et al., IEEE Transactions on Electron Devices, 2022). No measured shift was compared for C.", "limits": "There is no silicon channel, gate metal or fixed charge, and the layer was put at the interface by hand. The potentials have no explicit long-range electrostatics. PET-MAD's energies favour large dipoles more than r²SCAN's do, so it probably exaggerates differences between layers. The slab's free faces can set its gap. The melt's height is fixed by an assumed volume for each oxide, which the added thickness mostly repeats.", "note": "This is one small glass. Its step scatters from glass to glass by 0.6 to 1.2 V, depending on the layer, so only the mean of many is a prediction. A state's shares are as the DFT code divides it among the atoms, and another division would give other shares.", "zero_of_the_shifts": "The blank only adds HfO₂ to HfO₂, which should shift nothing, yet its vacuum step lies 0.26 ± 0.05 V from that of the stack with no layer, for an unknown cause. So the zero of these shifts is unsure by about that much, and those from the blank were mostly more negative than the measured ones.", "threshold_shift_of_all_cells_V": {"mean": -0.354, "standard_error": 0.119, "cells": 121, "mean_from_the_stack_with_no_layer": -0.088}, "r2SCAN": {"vacuum_step_hafnia_less_silica_eV": -2.116, "slab_gap_eV": 3.295, "highest_filled_state_shares": {"O": 0.95, "Si": 0.05, "Hf": 0.0, "Al": 0.0, "C": 0.0}, "lowest_empty_state_shares": {"O": 0.4, "Si": 0.0, "Hf": 0.59, "Al": 0.0, "C": 0.0}, "threshold_shift_V": 0.489, "largest_force_left_eV_per_angstrom": 0.207, "dopants": {"Al": {"effective_coordination_number": 3.37, "oxygen_bond_angstrom": 1.718, "share_of_its_oxygens_on_Si": 0.5, "share_of_its_oxygens_on_Hf": 0.17}, "C": {"effective_coordination_number": 2.15, "oxygen_bond_angstrom": 1.179, "share_of_its_oxygens_on_Si": 0.08, "share_of_its_oxygens_on_Hf": 0.31}}, "Si_O_Si_bridges": 47, "oxygens_on_one_Si": 3, "O_O_bonds": 0}, "structure_from_the_learned_potentials": {"cell_angstrom": [10.5, 10.5, 30.0], "elements": "O O O Si O Si Si Si O O O O O O Si O Si Si O O O O O O Si O Si O O Si Si Si O Si O O O Si Si O O O O O O O O Si O O O Si O Si O O O O O O Si O Si O Si O Si O Si O Si O O O O O O O Hf O O O O O O Hf Hf Hf O Hf O Hf O O Hf O O O O O O O O O O Hf O O Hf O O O O Hf O Hf Hf O O O O Hf O Hf O O Hf O O O Hf Hf O O Hf Hf Hf Hf O Hf Hf O O Hf O O O O O O O Al C C O C C O O Al O O O C O O C", "tags": "10100011111111100111100011000101010111110011101110101110000000100111000011211211212212221111122212121121122211221111222221211221111121222221222111111111111111111111111", "positions_angstrom": [[5.209, 7.804, 11.407], [4.009, 0.845, 5.821], [1.074, 1.95, 12.3], [4.506, 9.771, 5.936], [3.148, 3.468, 6.288], [2.521, 4.906, 6.885], [3.141, 5.043, 9.839], [8.979, 2.969, 9.292], [4.881, 10.163, 12.447], [7.633, 2.826, 10.116], [8.964, 2.618, 12.866], [9.699, 8.367, 12.259], [1.745, 5.556, 10.503], [7.479, 6.949, 11.008], [5.022, 0.908, 13.44], [4.399, 2.02, 8.181], [7.486, 9.611, 6.127], [3.921, 2.191, 9.761], [3.446, 1.573, 12.977], [3.032, 0.966, 10.484], [7.311, 9.387, 11.962], [7.993, 0.663, 5.986], [10.472, 0.589, 6.371], [8.596, 8.468, 5.713], [5.779, 9.292, 11.405], [6.422, 5.073, 9.869], [9.773, 7.464, 6.269], [3.448, 8.718, 5.225], [9.188, 4.302, 8.398], [2.215, 0.845, 11.888], [3.411, 1.947, 6.884], [6.439, 3.714, 10.696], [0.634, 7.739, 5.38], [10.303, 2.99, 11.998], [2.069, 1.305, 7.542], [1.622, 9.835, 12.178], [2.18, 9.045, 16.094], [8.323, 8.283, 11.319], [1.494, 5.498, 12.1], [6.438, 1.629, 13.261], [2.666, 6.396, 6.177], [0.243, 10.16, 8.766], [8.845, 8.825, 9.878], [2.921, 3.427, 10.013], [0.192, 4.532, 12.375], [9.349, 5.873, 6.196], [5.748, 9.875, 9.872], [0.789, 8.388, 11.845], [0.852, 8.161, 10.242], [8.902, 1.745, 8.264], [5.196, 2.625, 10.669], [9.834, 4.478, 6.91], [4.316, 5.768, 10.62], [7.421, 2.982, 13.346], [10.151, 2.835, 10.4], [1.863, 9.152, 7.065], [10.144, 7.732, 7.846], [6.03, 9.548, 5.354], [9.42, 3.087, 6.105], [0.948, 4.583, 7.059], [9.185, 1.55, 6.664], [3.348, 5.159, 8.242], [5.826, 6.604, 10.346], [7.209, 9.273, 7.69], [2.166, 7.961, 5.951], [4.566, 3.194, 14.637], [10.257, 8.675, 9.152], [6.738, 3.993, 12.276], [1.078, 0.036, 7.426], [4.611, 9.432, 7.534], [5.838, 8.989, 8.488], [5.655, 7.423, 8.877], [0.676, 2.596, 19.16], [0.615, 6.038, 19.148], [1.729, 4.307, 24.723], [6.024, 2.379, 19.127], [8.71, 9.567, 19.117], [4.168, 0.798, 24.773], [9.888, 0.822, 19.484], [8.417, 4.325, 20.992], [1.764, 2.56, 22.766], [3.12, 6.36, 17.85], [1.728, 0.806, 24.719], [6.981, 7.801, 24.724], [0.646, 0.8, 21.08], [5.606, 4.301, 23.25], [0.357, 4.303, 23.247], [8.274, 6.05, 24.347], [0.649, 4.293, 21.135], [7.298, 2.53, 20.671], [5.981, 9.554, 19.16], [1.901, 6.035, 20.691], [5.634, 6.103, 19.213], [4.171, 4.3, 24.774], [5.605, 0.799, 23.251], [9.418, 0.802, 24.775], [3.457, 9.542, 19.111], [1.766, 9.551, 22.765], [8.451, 0.807, 20.931], [9.421, 4.302, 24.773], [0.656, 9.548, 19.145], [8.618, 6.001, 19.082], [9.737, 2.554, 22.957], [3.51, 2.468, 18.997], [8.367, 7.769, 20.886], [8.272, 9.549, 24.349], [9.742, 9.555, 22.96], [4.489, 2.549, 22.96], [7.315, 9.582, 20.666], [3.134, 4.53, 20.278], [7.016, 6.052, 22.764], [9.74, 6.052, 22.954], [3.139, 7.619, 20.608], [4.872, 4.052, 19.064], [5.862, 7.854, 21.103], [9.815, 4.298, 19.568], [8.271, 2.551, 24.35], [4.49, 9.548, 22.957], [7.017, 9.546, 22.766], [6.98, 4.304, 24.72], [1.73, 7.8, 24.717], [4.625, 0.76, 19.38], [1.766, 6.048, 22.761], [9.814, 7.82, 19.484], [8.722, 2.598, 19.146], [4.491, 6.049, 22.957], [0.354, 0.805, 23.25], [5.884, 0.772, 21.102], [3.144, 0.817, 20.84], [5.904, 4.235, 20.993], [2.03, 9.557, 20.59], [2.108, 2.599, 20.531], [9.422, 7.8, 24.77], [0.593, 7.823, 21.102], [0.357, 7.801, 23.245], [5.609, 7.799, 23.25], [3.021, 6.049, 24.346], [3.02, 2.551, 24.348], [4.17, 7.799, 24.774], [7.183, 6.018, 20.613], [3.022, 9.548, 24.348], [7.014, 2.55, 22.767], [6.977, 0.8, 24.72], [4.755, 7.952, 19.406], [5.918, 6.974, 15.115], [1.729, 5.301, 16.334], [8.663, 10.166, 15.447], [9.73, 0.889, 17.097], [4.778, 0.327, 14.985], [1.393, 7.064, 12.597], [5.124, 7.992, 17.035], [5.87, 3.382, 15.777], [9.18, 0.279, 16.269], [5.156, 0.831, 16.182], [6.142, 1.625, 16.225], [9.453, 6.75, 16.447], [5.523, 7.464, 16.075], [5.298, 4.25, 17.16], [9.786, 7.701, 17.045], [3.422, 3.338, 13.448], [4.515, 0.443, 17.168], [1.881, 0.808, 15.686], [7.334, 3.59, 14.826], [2.418, 5.832, 17.087], [2.662, 4.726, 12.927], [9.125, 5.818, 15.866], [2.056, 10.181, 15.902]]}, "structure_after_r2SCAN": {"cell_angstrom": [10.5, 10.5, 30.0], "elements": "O O O Si O Si Si Si O O O O O O Si O Si Si O O O O O O Si O Si O O Si Si Si O Si O O O Si Si O O O O O O O O Si O O O Si O Si O O O O O O Si O Si O Si O Si O Si O Si O O O O O O O Hf O O O O O O Hf Hf Hf O Hf O Hf O O Hf O O O O O O O O O O Hf O O Hf O O O O Hf O Hf Hf O O O O Hf O Hf O O Hf O O O Hf Hf O O Hf Hf Hf Hf O Hf Hf O O Hf O O O O O O O Al C C O C C O O Al O O O C O O C", "tags": "10100011111111100111100011000101010111110011101110101110000000100111000011211211212212221111122212121121122211221111222221211221111121222221222111111111111111111111111", "positions_angstrom": [[5.21, 7.774, 11.404], [4.009, 0.845, 5.821], [1.077, 1.918, 12.279], [4.506, 9.771, 5.936], [3.148, 3.468, 6.288], [2.521, 4.906, 6.885], [3.132, 5.034, 9.832], [8.981, 2.968, 9.283], [4.844, 10.134, 12.391], [7.633, 2.82, 10.105], [8.975, 2.545, 12.794], [9.693, 8.342, 12.254], [1.732, 5.544, 10.492], [7.478, 6.933, 10.997], [5.01, 0.873, 13.376], [4.399, 2.02, 8.181], [7.486, 9.611, 6.127], [3.913, 2.184, 9.752], [3.44, 1.55, 12.96], [3.032, 0.954, 10.47], [7.295, 9.355, 11.97], [7.993, 0.663, 5.986], [10.472, 0.589, 6.371], [8.596, 8.468, 5.713], [5.773, 9.262, 11.388], [6.417, 5.063, 9.855], [9.773, 7.464, 6.269], [3.448, 8.718, 5.225], [9.188, 4.302, 8.398], [2.21, 0.814, 11.865], [3.411, 1.947, 6.884], [6.436, 3.704, 10.675], [0.634, 7.739, 5.38], [10.316, 2.959, 11.963], [2.069, 1.305, 7.542], [1.62, 9.806, 12.157], [2.949, 8.039, 15.793], [8.319, 8.269, 11.314], [1.485, 5.473, 12.086], [6.433, 1.58, 13.19], [2.666, 6.396, 6.177], [0.243, 10.16, 8.766], [8.84, 8.83, 9.884], [2.91, 3.418, 10.008], [0.191, 4.497, 12.37], [9.349, 5.873, 6.196], [5.754, 9.866, 9.871], [0.778, 8.363, 11.828], [0.84, 8.139, 10.23], [8.902, 1.745, 8.264], [5.182, 2.624, 10.67], [9.834, 4.478, 6.91], [4.312, 5.744, 10.616], [7.446, 2.915, 13.274], [10.17, 2.829, 10.368], [1.863, 9.152, 7.065], [10.144, 7.732, 7.846], [6.03, 9.548, 5.354], [9.42, 3.087, 6.105], [0.948, 4.583, 7.059], [9.185, 1.55, 6.664], [3.348, 5.159, 8.242], [5.823, 6.589, 10.333], [7.209, 9.273, 7.69], [2.166, 7.961, 5.951], [4.599, 3.173, 14.574], [10.248, 8.678, 9.147], [6.745, 3.966, 12.257], [1.078, 0.036, 7.426], [4.611, 9.432, 7.534], [5.838, 8.989, 8.488], [5.655, 7.423, 8.877], [1.252, 2.056, 19.043], [1.209, 5.515, 19.025], [2.337, 3.782, 24.615], [6.581, 1.912, 19.002], [9.288, 9.033, 18.999], [4.776, 0.273, 24.665], [10.465, 0.293, 19.375], [9.006, 3.803, 20.868], [2.372, 2.035, 22.658], [3.702, 6.165, 17.902], [2.336, 0.282, 24.612], [7.588, 7.276, 24.616], [1.239, 0.283, 20.966], [6.213, 3.776, 23.142], [0.965, 3.778, 23.14], [8.881, 5.525, 24.24], [1.23, 3.772, 21.016], [7.87, 2.011, 20.548], [6.558, 9.032, 19.044], [2.48, 5.528, 20.585], [6.249, 5.579, 19.148], [4.778, 3.775, 24.666], [6.213, 0.274, 23.143], [10.026, 0.278, 24.668], [4.042, 9.012, 19.025], [2.374, 9.026, 22.658], [9.039, 0.282, 20.813], [10.029, 3.777, 24.665], [1.242, 9.017, 19.038], [9.203, 5.485, 18.967], [10.344, 2.03, 22.85], [4.066, 1.942, 18.916], [8.969, 7.25, 20.778], [8.88, 9.025, 24.241], [10.35, 9.03, 22.852], [5.096, 2.025, 22.852], [7.896, 9.057, 20.546], [3.711, 4.008, 20.215], [7.623, 5.527, 22.656], [10.348, 5.527, 22.846], [3.738, 7.094, 20.532], [5.389, 3.561, 19.022], [6.46, 7.346, 20.997], [10.395, 3.77, 19.444], [8.878, 2.027, 24.242], [5.098, 9.024, 22.85], [7.624, 9.021, 22.659], [7.588, 3.779, 24.612], [2.338, 7.276, 24.609], [5.194, 0.242, 19.266], [2.374, 5.524, 22.653], [10.398, 7.295, 19.37], [9.297, 2.069, 19.037], [5.098, 5.524, 22.849], [0.962, 0.28, 23.142], [6.48, 0.264, 20.98], [3.732, 0.286, 20.74], [6.493, 3.718, 20.923], [2.623, 9.023, 20.483], [2.669, 2.056, 20.428], [10.03, 7.275, 24.662], [1.184, 7.29, 20.989], [0.965, 7.276, 23.137], [6.216, 7.274, 23.142], [3.629, 5.524, 24.238], [3.628, 2.026, 24.241], [4.778, 7.274, 24.666], [7.785, 5.503, 20.512], [3.629, 9.023, 24.24], [7.622, 2.025, 22.659], [7.585, 0.275, 24.612], [5.339, 7.421, 19.296], [6.61, 6.364, 15.004], [2.524, 5.084, 16.22], [8.774, 9.634, 15.566], [10.153, 0.35, 16.982], [4.788, 0.246, 14.901], [1.376, 7.037, 12.592], [5.866, 7.436, 16.92], [5.939, 3.227, 15.669], [9.447, -0.267, 16.28], [5.331, 0.573, 16.08], [6.181, 1.501, 16.135], [10.177, 6.218, 16.309], [6.236, 6.877, 15.963], [5.472, 4.009, 17.127], [10.417, 7.194, 16.922], [3.472, 3.332, 13.377], [4.973, -0.1, 17.064], [2.012, -0.362, 15.467], [7.408, 3.473, 14.77], [3.122, 5.61, 17.051], [2.663, 4.704, 12.902], [9.948, 5.279, 15.691], [2.495, 9.097, 15.637]]}, "run_times": ["melt and quench of 2 cells with the learned potential PET-MAD, 64 runs (167 atoms): 2,160 to 5,905 s each on 4 vCPUs (AMD EPYC, Intel Xeon).", "r²SCAN relaxation, 125 runs (167 atoms): 148 to 845 s each on 16 vCPUs (AMD EPYC, Intel Xeon).", "HSE06 single point, 4 runs (167 atoms): 375 to 515 s each on 16 vCPUs (AMD EPYC)."]}